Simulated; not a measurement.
{"series": "Y on In's site in different crystals", "what_changes": "the host, in order of its band gap", "about": "These values are gathered from the members' own records, and the series may have further members that aren't given here. A pair of members is compared in the methods that have both. The methods disagree on it if two put it in opposite orders, each by more than any stated margin, and it's otherwise too close to tell if one is within that margin. Signs are counted likewise. A percentage is null where the mean size is within the margin. Agreement between methods doesn't show that they're right.", "quantities": [{"quantity": "the donor level, at which it stops being positive, in eV below the conduction-band bottom", "methods_and_checks": ["Each member is one guest atom in a supercell at one k-point, corrected for the cell's size, and usually by a larger cell in r²SCAN, which in narrow gaps has four. With VASP its structures were searched for in PBEsol and relaxed in r²SCAN, with rVV10 where that is named. The hybrids HSE06 and DD-RSH-CAM, in our DFT code, start mainly from those and from each other's, and r²SCAN's levels are set against HSE06's band edges, so the three aren't independent. Spin–orbit coupling is left out. Where an element has several sites, members may be on different ones. A value that isn't settled is left out, and the members' own records have further doubts. On 104 measured levels r²SCAN was 14% of the gap off on average, which passed our mark. It missed on 3d metals on a site and in Ge. On 105 measured levels HSE06 was 13% of the gap off on average, which passed our mark. It missed on 3d metals on a site, on interstitials and in Ge. On 98 measured levels DD-RSH-CAM was 16% of the gap off on average, which passed our mark. It missed on 3d metals on a site, on interstitials, in Ge, on single acceptors, on interstitial hydrogen and on 3d metals. The tests of the method as it's run here weren't blind: the calculation, and our rules for which values count, were refined after results on those cases had been seen, though nothing was fitted to them. In earlier blind tests against measurement, all three passed our mark on hydrogen and missed it on single donors, and r²SCAN passed it on 3d metals and missed it on single acceptors. A level in the gap is never negative, so the tally of signs says nothing here."], "members": [{"member": "InN (P6_3mc)", "note": "None was found in each method."}, {"member": "InSb (F-43m)", "note": "None was found in each method."}, {"member": "InAs (F-43m)", "note": "None was found in each method."}, {"member": "In3AlAs4 (P-43m)", "note": "None was found in each method."}, {"member": "InP (F-43m)", "note": "None was found in each method."}, {"member": "In2O3 (Ia-3)", "note": "None is counted, though there may be one, in each method."}, {"member": "ZnInGaO4 (R3m)", "note": "None is counted, though there may be one, in r²SCAN. It isn't settled in HSE06. It has no larger supercell.", "DD-RSH-CAM": 3.36}, {"member": "InAl3As4 (P-43m)", "note": "None was found in each method."}, {"member": "InAlP2 (P-4m2)", "note": "None was found in each method."}, {"member": "InAl3P4 (P-43m)", "note": "None was found in each method."}, {"member": "InAl7N8 (Cm)", "note": "It rests on a trapped carrier's orbital in r²SCAN.", "r²SCAN": 3.94, "HSE06": 4.26, "DD-RSH-CAM": 4.37}]}, {"quantity": "formation energy from the elements at 0 K, with the Fermi level in mid-gap, in eV", "methods_and_checks": ["The guest comes from its element at 0 K, and any atom that it replaces returns to its own, so no compound limits their chemical potentials. The Fermi level is in the middle of HSE06's gap, and each method has its own lowest charge there. The elements have r²SCAN's structures and magnetic orders in each method, but for weak moments and moves worth under 0.05 eV, and any change that r²SCAN found in a larger supercell is added in each. Unless it's noted otherwise, the r²SCAN and rev-vdW-DF2 values are VASP's, shifted by our DFT code's difference from it on single points in r²SCAN. The HSE06 value comes from the same code and supercells as its levels, with no dispersion forces. The rev-vdW-DF2 value comes from single points in VASP on r²SCAN's structures and spins, at each charge within 0.5 eV of the lowest in r²SCAN. HSE06's and rev-vdW-DF2's formation energies haven't been checked against measurements."], "members": [{"member": "InN (P6_3mc)", "note": "HSE06's value rests on elemental Y, and a hybrid is poorly suited to a metal with partly filled d bands.", "r²SCAN": -3.1, "HSE06": -3.26, "rev-vdW-DF2": -3.09}, {"member": "InSb (F-43m)", "note": "HSE06's value rests on elemental Y, and a hybrid is poorly suited to a metal with partly filled d bands.", "r²SCAN+rVV10": -0.67, "HSE06": -0.66, "rev-vdW-DF2": -0.5}, {"member": "InAs (F-43m)", "note": "HSE06's value rests on elemental Y, and a hybrid is poorly suited to a metal with partly filled d bands.", "r²SCAN+rVV10": -1.25, "HSE06": -1.22, "rev-vdW-DF2": -1.06}, {"member": "In3AlAs4 (P-43m)", "note": "HSE06's value rests on elemental Y, and a hybrid is poorly suited to a metal with partly filled d bands.", "r²SCAN+rVV10": -1.19, "HSE06": -1.18, "rev-vdW-DF2": -1.0}, {"member": "InP (F-43m)", "note": "HSE06's value rests on elemental Y, and a hybrid is poorly suited to a metal with partly filled d bands.", "r²SCAN+rVV10": -1.35, "HSE06": -1.38, "rev-vdW-DF2": -1.25}, {"member": "In2O3 (Ia-3)", "note": "HSE06's value rests on elemental Y, and a hybrid is poorly suited to a metal with partly filled d bands.", "r²SCAN": -4.73, "HSE06": -5.0, "rev-vdW-DF2": -4.74}, {"member": "ZnInGaO4 (R3m)", "note": "It has no larger supercell.", "r²SCAN": -4.67, "rev-vdW-DF2": -4.67}, {"member": "InAl3As4 (P-43m)", "note": "HSE06's value rests on elemental Y, and a hybrid is poorly suited to a metal with partly filled d bands.", "r²SCAN": -0.83, "HSE06": -0.85, "rev-vdW-DF2": -0.69}, {"member": "InAlP2 (P-4m2)", "note": "HSE06's value rests on elemental Y, and a hybrid is poorly suited to a metal with partly filled d bands.", "r²SCAN": -1.12, "HSE06": -1.19, "rev-vdW-DF2": -1.05}, {"member": "InAl3P4 (P-43m)", "note": "HSE06's value rests on elemental Y, and a hybrid is poorly suited to a metal with partly filled d bands.", "r²SCAN": -0.88, "HSE06": -0.95, "rev-vdW-DF2": -0.82}, {"member": "InAl7N8 (Cm)", "note": "HSE06's value rests on elemental Y, and a hybrid is poorly suited to a metal with partly filled d bands.", "r²SCAN": -2.02, "HSE06": -2.15, "rev-vdW-DF2": -2.11}], "agreement": {"margin": 0.1, "all methods": {"on_each_member's_sign": {"agree": 11, "disagree": 0}, "on_each_pair's_order": {"agree": 45, "disagree": 0, "too_close_to_tell": 6}}, "HSE06 against rev-vdW-DF2": {"on_each_member's_sign": {"agree": 10, "disagree": 0}, "on_each_pair's_order": {"agree": 41, "disagree": 0, "too_close_to_tell": 4}, "mean_difference": -0.153, "mean_absolute_difference_as_percent_of_the_mean_size": 9.4, "mean_absolute_difference_in_changes_between_members_as_percent_of_their_mean_size": 4.2}, "r²SCAN against rev-vdW-DF2": {"on_each_member's_sign": {"agree": 7, "disagree": 0}, "on_each_pair's_order": {"agree": 19, "disagree": 0, "too_close_to_tell": 2}, "mean_difference": -0.0257, "mean_absolute_difference_as_percent_of_the_mean_size": 2.2, "mean_absolute_difference_in_changes_between_members_as_percent_of_their_mean_size": 4.2}, "r²SCAN+rVV10 against rev-vdW-DF2": {"on_each_member's_sign": {"agree": 4, "disagree": 0}, "on_each_pair's_order": {"agree": 4, "disagree": 0, "too_close_to_tell": 2}, "mean_difference": -0.163, "mean_absolute_difference_as_percent_of_the_mean_size": 17.1, "mean_absolute_difference_in_changes_between_members_as_percent_of_their_mean_size": 12.6}}}]}